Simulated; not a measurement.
{"formula": "WO(PO4)", "space_group": "P2_12_12_1", "property": "orbital make-up of the electronic states", "method": {"name": "r²SCAN+U (U = 3 eV on W), with Löwdin's projections of the states", "program": "our DFT code", "known_error": "In our tests on eleven compounds of Cr to Ni, VASP's U, which acts on other orbitals than our DFT code's, gave the d states 1 to 9 points more of the valence edge, in one made the lowest empty state another band's, and moved the d states' centre up by up to 0.4 eV and the anion's p down by up to 0.6 in the five where those were compared, while another choice of orbitals often changes a share by 10 to 60% of itself."}, "notes": ["Our DFT code projects the states on free atoms' orbitals, made orthogonal by Löwdin's method, and our own script averages over energy, so counts and shares are approximate.", "A shell's centre is the mean energy of the middle 80% of its filled states, over all its element's atoms, and its marks are the means around their 10% and 90% points. Its count includes its share of the bonds, so a formally empty shell has one too.", "What a shell has below the lowest energy that is counted, as in the 2s bands of N, O and F, is left out, so its count can be short.", "Energies are from the valence-band top, and states are counted down to −12 eV. A shell may have gaps between its marks, so its centre is a mean and needn't be a level. Weight in a distant band can pull a mark far out, and the centre too.", "The U lowers the filled states of the shell that it acts on and raises the empty ones, so these figures depend on its size.", "The shares of the highest filled and the lowest empty state are means over any states that are degenerate with them. Those within 0.3 eV can differ, since a flatter band nearby can outweigh that state.", "The rest of the states lies in shells that aren't named, such as most elements' outer s, or in no orbital, as between the atoms. Most metals' empty p shells aren't projected on, so their neighbours' counts and shares take in part of that weight.", "These states are calculated without spin–orbit coupling, which would split W 5d.", "The remaining notes are on the crystal's structure and ground state.", "The gap in r²SCAN+U may be too narrow, but a U on Mo or W can also open a gap in a crystal that is really a metal.", "The magnetic orders were compared without spin–orbit coupling, which is strong on W, and can change which is lowest.", "r²SCAN+U can choose the wrong magnetic order, or give one to a crystal that really has none.", "A U can give moments to a compound with one d electron that really has none, as it does the metal SrVO₃, and VO₂, whose ions really pair.", "With a U, an order of the d orbitals can distort a crystal far more than it really does."], "caution": "The crystal's structure or ground state is in some doubt; see the notes after the results.", "values": {"filled_shells": {"W 5d": {"electrons_per_atom": 3.2, "centre_eV": -5.38, "lower_mark_eV": -9.1, "upper_mark_eV": -0.4}, "P 3p": {"electrons_per_atom": 1.0, "centre_eV": -7.13, "lower_mark_eV": -8.7, "upper_mark_eV": -3.9}, "O 2p": {"electrons_per_atom": 5.0, "centre_eV": -4.82, "lower_mark_eV": -8.6, "upper_mark_eV": -2.4}}, "shares_within_0.3_eV_of_the_valence_band_top_percent": {"W 5d": 54, "O 2p": 42, "P 3p": 1, "the rest": 3}, "shares_within_0.3_eV_of_the_conduction_band_bottom_percent": {"W 5d": 77, "O 2p": 18, "P 3p": 2, "the rest": 3}, "shares_of_the_highest_filled_state_percent": {"W 5d": 51, "O 2p": 46, "the rest": 3}, "shares_of_the_lowest_empty_state_percent": {"W 5d": 79, "O 2p": 16, "P 3p": 2, "the rest": 3}, "other_spins_edge_below_the_valence_band_top_eV": 2.03, "other_spins_edge_above_the_conduction_band_bottom_eV": 0.63, "top_and_bottom_have_opposite_spins": false}, "structure": {"cell": {"a": 5.197, "b": 6.65, "c": 11.21}, "sites": [["W", "4a", 0.2484, 0.079, 0.0636], ["P", "4a", 0.2343, 0.7201, 0.8433], ["O", "4a", 0.0166, 0.2753, 0.9841], ["O", "4a", 0.0332, 0.1245, 0.6482], ["O", "4a", 0.0648, 0.429, 0.3914], ["O", "4a", 0.2014, 0.2384, 0.2133], ["O", "4a", 0.2457, 0.915, 0.914]], "relaxed_in": "r²SCAN+U (U = 3 eV on W)", "starting_structure": "a calculated one from the Materials Project"}, "ground_state": {"method": "r²SCAN+U", "program": "our DFT code", "energy_above_hull_meV_per_atom": 0, "magnetic_order": "ferromagnetic"}, "notes_on_the_results": {"notes": ["The remaining notes are on the crystal's structure and ground state.", "The crystal's relaxation began in space group Pnma with 28 atoms in the primitive cell, and didn't keep that symmetry.", "The electrons with a U may settle in several states, and this is the lowest that a search found in this cell."]}, "run_times": {"this_property": ["Our DFT code, r²SCAN+U single point with density of states (28 atoms, 60 k-points, 495-point k-mesh for the density of states, spin-polarised): 3.4 min on 16 vCPUs (AMD EPYC)."]}}